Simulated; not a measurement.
{"formula": "CaLa2Mn3O9", "space_group": "P-3c1", "property": "magnetic ground state among collinear orders", "method": {"name": "r²SCAN+U (U = 1.7 eV on Mn)", "program": "dft", "known_error": "On oxides and halides with a U in our tests, it told rightly whether a magnet has a net moment or is an antiferromagnet in 158 of 184, missed measured ordered moments by 0.3 μB on average, and gave an order to 10 of 11 that really have none. Its competing phases and elements may have used any of our builds. Put on one zero, their energies agreed within 0.13 meV per atom in nine of ten, but about one magnetic run in fifty ended in another state."}, "notes": ["The moments are spins alone, and a site's is that within a sphere whose radius is about 0.4 of its atom's shortest bond.", "A label such as Mn1 counts that element's sites, in the structure's order.", "The polarisation is averaged over about 0.1 eV."], "caution": "Some of these results are doubtful; see the notes after them.", "values": {"magnetic_order": "ferromagnetic", "kind_of_order_is_decided_in_this_method": false, "net_moment_μB_per_formula_unit": 11.0, "magnetisation_T": 0.74, "site_moments_μB": {"Mn1": 3.3, "Mn2": 3.22}, "spin_polarisation_at_fermi_level_percent": 100, "whole_band_gap_of_the_insulating_spin_eV": 3.76, "list_of_orders": [{"order": "parallel spins", "energy_meV_per_magnetic_atom": 0}, {"order": "spins opposed in 1/6 of the Mn2–Mn2 pairs at 3.84 Å and 1/6 of the Mn1–Mn2 pairs at 3.87 Å", "energy_meV_per_magnetic_atom": 54}, {"order": "spins opposed in all of the Mn2–Mn2 pairs at 3.84 Å and none of the Mn1–Mn2 pairs at 3.87 Å", "energy_meV_per_magnetic_atom": 82}, {"order": "spins opposed in 1/3 of the Mn2–Mn2 pairs at 3.84 Å and 1/3 of the Mn1–Mn2 pairs at 3.87 Å", "energy_meV_per_magnetic_atom": 90}, {"order": "spins opposed in all of the Mn2–Mn2 pairs at 3.84 Å and all of the Mn1–Mn2 pairs at 3.87 Å", "energy_meV_per_magnetic_atom": 428}]}, "structure": {"cell": {"a": 5.487, "c": 13.246}, "sites": [["Ca", "2a", 0, 0, 0.25], ["La", "4d", "1/3", "2/3", 0.0863], ["Mn", "2b", 0, 0, 0], ["Mn", "4d", "1/3", "2/3", 0.3322], ["O", "6f", 0.4343, 0, 0.25], ["O", "12g", 0.1143, 0.3377, 0.9177]], "relaxed_in": "r²SCAN+U (U = 1.7 eV on Mn)", "starting_structure": "a calculated one from the Alexandria database"}, "ground_state": {"method": "r²SCAN+U", "program": "dft", "energy_above_hull_meV_per_atom": 0}, "notes_on_the_results": {"notes": ["By their coarse meshes of k-points, the list's energies can be several meV off.", "The pairs that O bridges at over 140° are Mn–O–Mn at 3.84 Å (159°) and 3.87 Å (162°).", "This is the lowest state found from 11 collinear starts. The list's distances and energies, per Mn, are from rougher runs with fewer k-points, on the structure relaxed from parallel spins. An order that turns over less often, as with two layers up and two down, or unevenly, as with one spin in four, lies closer to parallel spins, at +54 meV per Mn in the rougher runs, but isn't counted as the best other state. At least one more order whose period is longer than the shortest in its direction lies closer too, and isn't counted either. The list leaves out further states, from +102 up.", "The Mn ions lie on a symmetry axis and, by a rough count from the net moment, may have their d level partly filled, and no run started from a Jahn–Teller distortion that alternates from ion to ion. So r²SCAN+U could have missed a gap that needs such a distortion, or an order of the orbitals or charges.", "The electrons with a U may settle in several states, and this is the lowest that a search found in this cell.", "The ground state's Fermi level lies about 1.3 eV above a gap of about 0.3 eV, with 4 electrons between them for every 30 atoms. It is a half-metal, with its gap in the minority spin.", "The crystal comes out as a metal with its U, which suits insulators: a U favours moments, and an order of charges or orbitals that would open a gap can be missed."]}}